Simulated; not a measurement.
{"series": "Guests making the same hops into vacancies of amorphous Co₂₀Fe₆₀B₂₀: hop 2, between sites of Fe", "what_changes": "the guest", "about": "These values are gathered from the members' own records, and the series may have further members that aren't given here. A pair of members is compared in the methods that have both. The methods disagree on it if two put it in opposite orders, each by more than any stated margin, and it's otherwise too close to tell if one is within that margin. Signs are counted likewise. A percentage is null where the mean size is within the margin. Agreement between methods doesn't show that they're right.", "quantities": [{"quantity": "the energy of putting the guest on that site, against both elements, in eV", "methods_and_checks": ["Plane-wave PAW DFT, on paths that a learned potential proposed, in cells of 100 to 120 atoms that learned potentials quenched. The other methods are single points on them, and PBEsol's and RPBE's are scaled to their own volumes. This missed its check. In 16 cases in Pd–Cu–Si and Fe–Ni–B glasses, changes between guests in the main method's mean activation over the host's own atom were set against those in measured activation energies of diffusion (as tabulated by Faupel et al., Rev. Mod. Phys., 2003). They were off by a mean of 0.92 eV, or 105% of their measured size, and 20 of the 45 over 0.3 eV had the right sign. No barrier, binding, substitution energy or vacancy's energy was checked by itself. Sites differ, and one guest's barriers in one host scatter by a median 60% of their mean."], "members": [{"member": "Li"}, {"member": "Be"}, {"member": "B"}, {"member": "Na"}, {"member": "Mg"}, {"member": "Al"}, {"member": "Si"}, {"member": "P"}, {"member": "K"}, {"member": "Ti"}, {"member": "V"}, {"member": "Cr"}, {"member": "Mn"}, {"member": "Co"}, {"member": "Ni"}, {"member": "Zn"}, {"member": "Ga"}, {"member": "Ge"}, {"member": "Y"}, {"member": "Zr"}, {"member": "Nb"}, {"member": "Mo"}, {"member": "Ru"}, {"member": "Rh"}, {"member": "Pd"}, {"member": "Ag"}, {"member": "In"}, {"member": "Sn"}, {"member": "Sb"}, {"member": "La"}, {"member": "Hf"}, {"member": "Ta"}, {"member": "W"}, {"member": "Re"}, {"member": "Ir"}, {"member": "Pt"}, {"member": "Au"}, {"member": "Bi"}]}, {"quantity": "the guest's binding to the vacancy, positive where they attract, in eV", "methods_and_checks": ["Plane-wave PAW DFT, on paths that a learned potential proposed, in cells of 100 to 120 atoms that learned potentials quenched. The other methods are single points on them, and PBEsol's and RPBE's are scaled to their own volumes. This missed its check. In 16 cases in Pd–Cu–Si and Fe–Ni–B glasses, changes between guests in the main method's mean activation over the host's own atom were set against those in measured activation energies of diffusion (as tabulated by Faupel et al., Rev. Mod. Phys., 2003). They were off by a mean of 0.92 eV, or 105% of their measured size, and 20 of the 45 over 0.3 eV had the right sign. No barrier, binding, substitution energy or vacancy's energy was checked by itself. Sites differ, and one guest's barriers in one host scatter by a median 60% of their mean."], "members": [{"member": "Li"}, {"member": "Be"}, {"member": "B"}, {"member": "Na"}, {"member": "Mg"}, {"member": "Al"}, {"member": "Si"}, {"member": "P"}, {"member": "K"}, {"member": "Ti"}, {"member": "V"}, {"member": "Cr"}, {"member": "Mn"}, {"member": "Co"}, {"member": "Ni"}, {"member": "Zn"}, {"member": "Ga"}, {"member": "Ge"}, {"member": "Y"}, {"member": "Zr"}, {"member": "Nb"}, {"member": "Mo"}, {"member": "Ru"}, {"member": "Rh"}, {"member": "Pd"}, {"member": "Ag"}, {"member": "In"}, {"member": "Sn"}, {"member": "Sb"}, {"member": "La"}, {"member": "Hf"}, {"member": "Ta"}, {"member": "W"}, {"member": "Re"}, {"member": "Ir"}, {"member": "Pt"}, {"member": "Au"}, {"member": "Bi"}]}, {"quantity": "the hop's barrier, in eV", "methods_and_checks": ["Plane-wave PAW DFT, on paths that a learned potential proposed, in cells of 100 to 120 atoms that learned potentials quenched. The other methods are single points on them, and PBEsol's and RPBE's are scaled to their own volumes. This missed its check. In 16 cases in Pd–Cu–Si and Fe–Ni–B glasses, changes between guests in the main method's mean activation over the host's own atom were set against those in measured activation energies of diffusion (as tabulated by Faupel et al., Rev. Mod. Phys., 2003). They were off by a mean of 0.92 eV, or 105% of their measured size, and 20 of the 45 over 0.3 eV had the right sign. No barrier, binding, substitution energy or vacancy's energy was checked by itself. Sites differ, and one guest's barriers in one host scatter by a median 60% of their mean."]}, {"quantity": "the energy of forming the vacancy beside the guest and making the hop, over that for the host's own atom, in eV", "methods_and_checks": ["Plane-wave PAW DFT, on paths that a learned potential proposed, in cells of 100 to 120 atoms that learned potentials quenched. The other methods are single points on them, and PBEsol's and RPBE's are scaled to their own volumes. This missed its check. In 16 cases in Pd–Cu–Si and Fe–Ni–B glasses, changes between guests in the main method's mean activation over the host's own atom were set against those in measured activation energies of diffusion (as tabulated by Faupel et al., Rev. Mod. Phys., 2003). They were off by a mean of 0.92 eV, or 105% of their measured size, and 20 of the 45 over 0.3 eV had the right sign. No barrier, binding, substitution energy or vacancy's energy was checked by itself. Sites differ, and one guest's barriers in one host scatter by a median 60% of their mean."]}]}